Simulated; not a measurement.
{"formula": "CdIn4Sb4S", "space_group": "R3m", "property": "surface energy and work function", "of": {"face": "(1 1 -2 0)", "termination": "CdIn4Sb4S, with CdIn4Sb4S at 2.27 Å beneath it as cut"}, "method": {"name": "r²SCAN+rVV10 on a slab", "program": "dft", "known_error": "In our r²SCAN tests, work functions were 0.2 eV too low on average and up to 0.7 (37 faces of 16 crystals), and five elements' mean surface energies within 21% of measurement; compounds' are untested."}, "notes": ["The surface stress is rough: in our test on one face of a metal, it went from 0.8 to 1.9 N/m with the mesh and the thickness.", "The cut breaks 5.5 In–Sb (2.79 to 2.80 Å) and 1.4 Cd–S (2.73 Å) bonds per nm², for the two new faces together.", "The slab is bare and stoichiometric. A learned potential (PET-OMat) chose its cut and starting positions, from which r²SCAN+rVV10 relaxed it. A reconstruction may have been missed, and no other thickness was tried.", "The values leave out spin–orbit coupling."], "caution": "Some of these results are doubtful; see the notes after them.", "values": {"surface_energy_J_per_m2": 0.5, "work_function_eV": null, "tensile_surface_stress_averaged_over_directions_N_per_m": 0.4, "outer_atoms_move_out_from_slab_middle_A": {"Sb": 0.38, "In": {"least": -0.58, "greatest": -0.43}, "S": -0.46, "Cd": -0.86}}, "structure": {"cell": {"a": 4.547, "c": 55.059}, "sites": [["Cd", "3a", 0, 0, 0], ["In", "3a", 0, 0, 0.1965], ["In", "3a", 0, 0, 0.3922], ["In", "3a", 0, 0, 0.5988], ["In", "3a", 0, 0, 0.7942], ["Sb", "3a", 0, 0, 0.1451], ["Sb", "3a", 0, 0, 0.5474], ["Sb", "3a", 0, 0, 0.7428], ["Sb", "3a", 0, 0, 0.9496], ["S", "3a", 0, 0, 0.3467]], "relaxed_in": "r²SCAN+rVV10", "starting_structure": "a calculated one, made by putting other elements into a structure from the Materials Project or the Crystallography Open Database and relaxing it with the learned potential PET-OMat", "slab": {"atoms": 50, "thickness_A": 11.4, "surface_cell": {"a": 7.88, "b": 18.54, "gamma": 81.9}}}, "ground_state": {"method": "r²SCAN+rVV10", "program": "dft", "energy_above_hull_meV_per_atom": 36, "magnetic_order": "none"}, "notes_on_the_results": {"notes": ["The crystal has next to no gap, but the slab has one of 1.02 eV, and its Fermi level is taken at the middle of that. So its levels are unreliable, and aren't given as values.", "The remaining notes are on the crystal's structure and ground state.", "The ground state's bands, in r²SCAN+rVV10, touch or overlap only slightly, and that functional can close a real gap."]}, "run_times": {"this_property": ["The learned potential PET-OMat, first guess at the structure, which DFT may not use (10 atoms): 11 s on 4 vCPUs (AMD EPYC).", "The learned potential PET-OMat, screening and relaxations of candidate slabs, 3 runs (at most 112 atoms): from 31 s (1 face) to 5.7 min (14 faces) on 16 vCPUs (AMD EPYC), summing to 8.2 min.", "r²SCAN+rVV10 relaxation in a fixed cell (50 atoms, 10 k-points, cell with vacuum, 4 steps): 2.1 min on 16 vCPUs (AMD EPYC).", "r²SCAN+rVV10 single point, 2 runs: 38 s (10 atoms, 609 k-points) and 1.7 min (50 atoms, 21 k-points, cell with vacuum) on 16 vCPUs (AMD EPYC).", "r²SCAN+rVV10 single point with band energies (50 atoms, 21 k-points, bands at 11 k-points, cell with vacuum): 3.0 min on 16 vCPUs (AMD EPYC).", "r²SCAN+rVV10 relaxation in a fixed cell, 4 runs (cell with vacuum): from 14 s (10 atoms, 64 k-points, 5 steps) to 8.7 min (60 atoms, 8 k-points, 18 steps) on 16 vCPUs (AMD EPYC), summing to 21 min.", "r²SCAN+rVV10 single point (10 atoms, 144 k-points, cell with vacuum): 20 s on 4 vCPUs (AMD EPYC).", "r²SCAN+rVV10 single point, 5 runs: from 23 s (10 atoms, 576 k-points) to 3.4 min (60 atoms, 18 k-points, cell with vacuum) on 16 vCPUs (AMD EPYC), summing to 12 min.", "r²SCAN+rVV10 single point with band energies, 2 runs (60 atoms, 18 k-points, bands at 10 k-points, cell with vacuum): 4.3 to 4.5 min each on 16 vCPUs (AMD EPYC).", "Together these used 15 vCPU-hours.", "These runs were for 5 cuts of its faces together."]}}